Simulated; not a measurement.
{"formula": "LiNiTc2O8", "space_group": "P-3m1", "property": "relaxed structure and formation energy", "method": {"name": "r²SCAN+U (U = 2.4 eV on Ni)", "program": "dft", "known_error": "On oxides and halides with a U in our tests, it missed measured formation enthalpies by 0.03 eV per atom and volumes by 1% on average. Its competing phases and elements may have used any of our builds. Put on one zero, their energies agreed within 0.13 meV per atom in nine of ten, but about one magnetic run in fifty ended in another state."}, "notes": ["A learned potential took the relaxation's first steps, and DFT finished it. No distortion of lower symmetry was looked for, except any that an order of spins or orbitals brings, so the crystal may be unstable against one.", "The hull is built from a list of measured and predicted phases of these elements, in the same method. Most of those were relaxed by a learned potential and then loosely by DFT, which in a few left the potential's cell as it was.", "The energies of the metals with a U, and of O₂, F₂ and Cl₂, each have a shift that is fitted to measured formation enthalpies.", "The density takes Tc's mass number as 98.", "The states at the Fermi level are averaged over about 0.1 eV.", "A label such as O1 counts that element's sites, in the structure's order.", "The formation energy is relative to bcc Li, Ni's fitted energy, hcp Tc and O₂'s fitted energy.", "Our list of phases has no other structure of this formula, so none was compared.", "Technetium has no stable isotope, so this crystal is radioactive.", "r²SCAN+U can choose the wrong magnetic order, or give one to a crystal that really has none."], "caution": "Some of these results are doubtful; see the notes after them.", "values": {"formation_energy_eV_per_atom": -1.59, "energy_above_hull_meV_per_atom": 115, "band_gap_eV": 0.0, "states_at_fermi_level_per_eV_per_atom": 0.49, "unenhanced_sommerfeld_coefficient_mJ_per_K2_per_mol_of_atoms": 1.15, "density_g_per_cm3": 4.25, "volume_Å3_per_atom": 12.69, "magnetic_order": "ferromagnetic", "kind_of_order_is_decided_in_this_method": true, "net_moment_μB_per_formula_unit": 1.0, "dimensions_of_bonding": 3, "is_polar": false, "nearest_neighbours_Å": {"Tc–O": 1.69, "Ni–O": 2.08, "Li–O": 2.11}, "neighbours": {"Li": "6 O at 2.11 Å [LiO₆ octahedron, angles 83 to 97°]", "Ni": "6 O at 2.08 Å [NiO₆ octahedron, angles 84 to 96°]", "Tc": "4 O (1 at 1.69 and 3 at 1.76 Å) [TcO₄ tetrahedron, angles 105 to 114°]", "O1": "1 Tc at 1.69 Å", "O2": "1 Tc at 1.76 Å, 1 Ni at 2.08 Å and 1 Li at 2.11 Å"}, "shortest_distances_of_other_pairs_Å": {"Li–Ni": 2.68, "Ni–Tc": 3.42, "Tc–Tc": 3.73, "Li–Tc": 3.77}, "lowest_mixture_of_other_formulas": [{"formula": "LiTcO4", "space_group": "P-1", "share_of_atoms": 0.5, "formation_energy_eV_per_atom": -1.891, "structure_is_by_analogy": true}, {"formula": "NiTc2O8", "space_group": "P-3", "share_of_atoms": 0.306, "formation_energy_eV_per_atom": -1.555, "structure_is_by_analogy": true}, {"formula": "NiO", "space_group": "Fm-3m", "share_of_atoms": 0.111, "formation_energy_eV_per_atom": -1.234, "structure_is_from": "the Materials Project"}, {"formula": "TcO2", "space_group": "P2_1/c", "share_of_atoms": 0.083, "formation_energy_eV_per_atom": -1.766, "structure_is_from": "the Materials Project"}], "energy_above_that_mixture_meV_per_atom": 115}, "structure": {"cell": {"a": 5.729, "c": 5.359}, "sites": [["Li", "1a", 0, 0, 0], ["Ni", "1b", 0, 0, 0.5], ["Tc", "2d", "1/3", "2/3", 0.3392], ["O", "2d", "1/3", "2/3", 0.6548], ["O", "6i", 0.162, 0.838, 0.2548]], "relaxed_in": "r²SCAN+U (U = 2.4 eV on Ni)", "before_relaxation": {"source": "a calculated one from the Alexandria database", "space_group": "P-3m1", "cell": {"a": 5.813, "c": 5.51}, "sites": [["Li", "1a", 0, 0, 0], ["Ni", "1b", 0, 0, 0.5], ["Tc", "2d", "1/3", "2/3", 0.3388], ["O", "2d", "1/3", "2/3", 0.6507], ["O", "6i", 0.1615, 0.8385, 0.257]]}}, "notes_on_the_results": {"notes": ["Through its 6 O, Li shares faces with 2 Ni, and corners with 6 Tc. Through its 6 O, Ni shares faces with 2 Li, and corners with 6 Tc. Through its 4 O, Tc shares corners with 3 Li and 3 Ni.", "A distortion to a lower symmetry strains the crystal by up to 0.6% and shifts atoms by up to 0.02 Å, which is averaged out in the structure that is given.", "Occupations of the d shells' natural orbitals, out of 1 for each spin, with U = 2.4 eV on Ni: Ni, majority 1.00 × 2, 0.99, 0.98 × 2 and minority 0.99 × 3, 0.18, 0.15.", "The electrons with a U may settle in several states, and this is the lowest that a search found in this cell.", "Its Fermi level lies about 0.2 eV above a gap of about 2.5 eV, with 1 electron between them for every 12 atoms.", "The crystal comes out as a metal with its U, which suits insulators: a U favours moments, and an order of charges or orbitals that would open a gap can be missed."]}, "run_times": {"relaxation_and_ground_state": ["The learned potential PET-OMat, first guess at the structure, which DFT may not use (12 atoms): 7 s on 4 vCPUs (AMD EPYC).", "r²SCAN+U single point, 15 runs (12 atoms): from 6 s (180 k-points, light settings) to 46 s (150 k-points, spin-polarised, light settings) on 4 vCPUs (Intel Xeon), summing to 4.7 min.", "r²SCAN+U single point, 18 runs (spin-polarised): from 5 s (12 atoms, 180 k-points, light settings) to 41 s (48 atoms, 72 k-points, light settings) on 16 vCPUs, summing to 3.7 min.", "r²SCAN+U search for the lowest filling of the orbitals, 2 runs (12 atoms, 18 k-points, spin-polarised, light settings): 10 to 30 s each on 4 vCPUs (Intel Xeon).", "r²SCAN+U relaxation, 8 runs (spin-polarised): from 14 s (12 atoms, 336 k-points, 5 steps) to 55 s (24 atoms, 128 k-points, 7 steps) on 16 vCPUs, summing to 4.7 min.", "r²SCAN+U single point with band energies, 2 runs (12 atoms, 600 k-points, spin-polarised): 12 s (bands at 13 k-points) and 20 s (bands at 391 k-points) on 16 vCPUs (AMD EPYC).", "Together these used 2.8 vCPU-hours."]}}